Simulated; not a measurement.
{"formula": "Cr2O2ClF", "space_group": "Pmm2", "property": "relaxed structure and formation energy", "method": {"name": "r²SCAN+U+rVV10 (U = 1 eV on Cr)", "program": "dft", "known_error": "On oxides and halides with a U in our tests, it missed measured formation enthalpies by 0.03 eV per atom and volumes by 2% on average. Its competing phases and elements may have used any of our builds. Put on one zero, their energies agreed within 0.13 meV per atom in nine of ten, but about one magnetic run in fifty ended in another state."}, "notes": ["The hull is built from a list of measured and predicted phases of these elements, in the same method. Most of those were relaxed by a learned potential and then loosely by DFT, which in a few left the potential's cell as it was.", "The energies of the metals with a U, and of O₂, F₂ and Cl₂, each have a shift that is fitted to measured formation enthalpies.", "In our tests on fluorides of Cr and Co, the method favoured the metal's higher valence by about 0.2 eV per metal atom, which bears on the energy above the hull.", "A label such as Cr1 counts that element's sites, in the structure's order.", "The formation energy is relative to Cr's fitted energy, O₂'s fitted energy, Cl₂'s fitted energy and F₂'s fitted energy.", "Our list of phases has no other structure of this formula, so none was compared.", "In our tests on oxides, the gap in r²SCAN with a U missed measured ones by 0.5 eV on average, and was about as often too wide as too narrow.", "r²SCAN+U+rVV10 can choose the wrong magnetic order, or give one to a crystal that really has none."], "caution": "Some of these results are doubtful; see the notes after them.", "structure": {"cell": {"a": 3.083, "b": 3.871, "c": 6.683}, "sites": [["Cr", "1a", 0, 0, 0], ["Cr", "1d", 0.5, 0.5, 0.2543], ["O", "1b", 0, 0.5, 0.0606], ["O", "1c", 0.5, 0, 0.193], ["Cl", "1b", 0, 0.5, 0.5111], ["F", "1c", 0.5, 0, 0.8197]], "relaxed_in": "r²SCAN+U+rVV10 (U = 1 eV on Cr)", "before_relaxation": {"source": "a calculated one from the Open Quantum Materials Database", "space_group": "Pmm2", "cell": {"a": 3.107, "b": 3.91, "c": 6.611}, "sites": [["Cr", "1a", 0, 0, 0], ["Cr", "1d", 0.5, 0.5, 0.2615], ["O", "1b", 0, 0.5, 0.062], ["O", "1c", 0.5, 0, 0.1986], ["Cl", "1b", 0, 0.5, 0.5219], ["F", "1c", 0.5, 0, 0.8144]]}}, "values": {"formation_energy_eV_per_atom": -2.268, "energy_above_hull_meV_per_atom": 51, "band_gap_eV": 2.2, "gap_is_direct": false, "least_direct_gap_eV": 2.22, "density_g_per_cm3": 3.96, "volume_Å3_per_atom": 13.3, "magnetic_order": "ferromagnetic", "kind_of_order_is_decided_in_this_method": false, "net_moment_μB_per_formula_unit": 6.0, "dimensions_of_bonding": 2, "is_polar": true, "nearest_neighbours_Å": {"Cr–F": 1.96, "Cr–O": 1.98, "Cr–Cl": 2.31}, "neighbours": {"Cr1": "2 F at 1.96 Å and 4 O (2 at 1.98 and 2 at 2.01 Å) [CrF₂O₄ octahedron, angles 78 to 104°]", "Cr2": "4 O (2 at 1.98 and 2 at 2.01 Å) and 2 Cl at 2.31 Å [CrO₄Cl₂ octahedron, angles 82 to 100°]", "O1": "4 Cr (2 at 1.98 and 2 at 2.01 Å)", "O2": "4 Cr (2 at 1.98 and 2 at 2.01 Å)", "Cl": "2 Cr at 2.31 Å (84° apart)", "F": "2 Cr at 1.96 Å (104° apart)"}, "shortest_distances_of_other_pairs_Å": {"Cr–Cr": 3.0}, "lowest_mixture_of_other_formulas": [{"formula": "Cr2O3", "space_group": "R-3c", "share_of_atoms": 0.556, "formation_energy_eV_per_atom": -2.386, "structure_is_from": "the Materials Project"}, {"formula": "CrCl3", "space_group": "R-3", "share_of_atoms": 0.222, "formation_energy_eV_per_atom": -1.428, "structure_is_from": "the Materials Project"}, {"formula": "CrF3", "space_group": "R-3c", "share_of_atoms": 0.222, "formation_energy_eV_per_atom": -3.045, "structure_is_from": "the Materials Project"}], "energy_above_that_mixture_meV_per_atom": 51}, "notes_on_the_results": {"notes": ["DFT reaches this structure both by itself and after a learned potential has taken the relaxation's first steps. No distortion of lower symmetry was looked for, except any that an order of spins or orbitals brings, so the crystal may be unstable against one.", "Through its 4 O and 2 F, Cr1 shares edges with 6 Cr, and corners with 2 Cr (Cr–O–Cr 156°). Through its 4 O and 2 Cl, Cr2 shares edges with 6 Cr, and corners with 2 Cr (Cr–O–Cr 156°).", "The strongest bonds, judged by their lengths, form layers, and the shortest contact between those is Cl–F at 3.22 Å.", "The magnetic order is undecided, since the lowest states are too close to rank with confidence.", "Occupations of the d shells' natural orbitals, out of 1 for each spin, with U = 1 eV on Cr: Cr1, majority 0.98 × 3, 0.31, 0.29 and minority 0.22, 0.21, 0.09, 0.08, 0.07; Cr2, majority 0.99, 0.98 × 2, 0.35, 0.32 and minority 0.25, 0.23, 0.09 × 3.", "The band gap is indirect, from the zone-boundary point k = (0, 0, 0.5) to a point near k = (0.31, 0, 0.47). Both edges of the gap belong to the majority spin. The least direct gap within one spin lies at the zone-boundary point k = (0, 0, 0.5). Here k is in the reciprocal axes of the conventional cell."]}, "run_times": {"relaxation_and_ground_state": ["The learned potential PET-OMat, first guess at the structure, which DFT may not use (6 atoms): 8 s on 4 vCPUs (AMD EPYC).", "r²SCAN+U+rVV10 single point, 21 runs: from 9 s (6 atoms, 96 k-points, spin-polarised, light settings) to 38 s (24 atoms, 24 k-points, spin-polarised, light settings) on 4 vCPUs (Intel Xeon), summing to 5.6 min.", "r²SCAN+U+rVV10 single point (24 atoms, 24 k-points, spin-polarised, light settings): 4 s on 16 vCPUs (AMD EPYC).", "r²SCAN+U+rVV10 relaxation, 3 runs (6 atoms, spin-polarised): from 13 s (120 k-points, 3 steps) to 42 s (108 k-points, 9 steps) on 4 vCPUs (Intel Xeon), summing to 78 s.", "r²SCAN+U+rVV10 relaxation, 5 runs (spin-polarised): from 5 s (6 atoms, 448 k-points, 2 steps) to 34 s (24 atoms, 144 k-points, 2 steps) on 16 vCPUs, summing to 84 s.", "r²SCAN+U+rVV10 single point with band energies (6 atoms, 576 k-points, bands at 158 k-points, spin-polarised): 19 s on 16 vCPUs (Intel Xeon).", "r²SCAN+U+rVV10 single point with band energies, 2 runs (6 atoms, 576 k-points, spin-polarised): 42 s (bands at 13 k-points) and 46 s (bands at 41 k-points) on 4 vCPUs (Intel Xeon).", "Together these used 62 vCPU-minutes."]}}